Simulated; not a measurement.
{"formula": "PtBe5", "space_group": "F-43m", "property": "dielectric response", "method": {"name": "r²SCAN perturbation theory, at 0 K", "program": "dft"}, "notes": ["The indices and the reflectance, at normal incidence, hold well below the gap and above the vibrations, and the polarisability is by Clausius and Mossotti's relation.", "Tensors have x along a and y in the plane of a and b, and a Born tensor is that of the atom at its site's listed position, with a row for each direction of the field. An element's sites are numbered in the structure's order.", "The listed frequencies are harmonic, at Γ and transverse, with each degenerate set given once. Stability away from Γ wasn't calculated.", "The static permittivity is for a cell that keeps its shape, so it leaves out any part from a piezoelectric strain.", "The values leave out spin–orbit coupling.", "The remaining notes are on the crystal's structure and ground state.", "In an intermetallic compound, boride, carbide or silicide of a transition metal, the gap in r²SCAN can be too wide as well as too narrow."], "caution": "Some of these results are doubtful; see the notes after them.", "structure": {"cell": {"a": 5.961}, "sites": [["Pt", "4a", 0, 0, 0], ["Be", "4c", 0.25, 0.25, 0.25], ["Be", "16e", 0.6245, 0.6245, 0.6245]], "relaxed_in": "r²SCAN", "starting_structure": "a calculated one from the Materials Project"}, "values": {"static_permittivity": 31.3, "electronic_permittivity": 20.3, "ionic_permittivity": 11.0, "refractive_index": 4.5, "principal_refractive_indices": [4.504, 4.504, 4.504], "birefringence": 0.0, "reflectance_below_the_gap": 0.405, "electronic_polarisability_Å3_per_formula_unit": 10.9, "static_permittivity_tensor": [[31.3, 0, 0], [0, 31.3, 0], [0, 0, 31.3]], "electronic_permittivity_tensor": [[20.3, 0, 0], [0, 20.3, 0], [0, 0, 20.3]], "born_charges_e": [{"site": "Pt", "mean": -5.08}, {"site": "Be1", "mean": 2.4}, {"site": "Be2", "mean": 0.67, "tensor": [[0.67, 0.02, 0.02], [0.02, 0.67, 0.02], [0.02, 0.02, 0.67]]}], "infrared_active_frequencies_cm-1": [282, 397, 753], "permittivity_that_each_adds": [10.6, 0.34, 0.0], "other_optical_frequencies_cm-1": [366, 593, 888], "highest_polar_longitudinal_frequency_cm-1": 753}, "ground_state": {"method": "r²SCAN", "program": "dft", "energy_above_hull_meV_per_atom": 0, "magnetic_order": "none"}, "notes_on_the_results": {"notes": ["The k-mesh may be coarse for the vibrations. It wasn't refined further, since a small error in their forces would change the static permittivity by under 4%.", "The least direct gap is only 0.79 eV in r²SCAN, whose gaps are usually too narrow, so the electronic permittivity and the figures that grow with it may be too large. In our tests r²SCAN's ε∞ was 7% above measurement in GaAs, but 29% in Cu₂O, whose band edge has d states.", "Of the 11.0 that the ions add to the mean permittivity, 10.6 comes from the vibration at 282 cm⁻¹ (kinetic energy 83% Be and 17% Pt). The polar vibrations' mean frequency, weighted by what each adds and taken over inverse squares, is 285 cm⁻¹.", "The lowest optical vibration's kinetic energy is 83% Be and 17% Pt, and the highest one's 100% Be.", "With so narrow a gap the electronic permittivity can be far off."], "on_the_method": {"known_error": "In our tests against measurements, in r²SCAN, electronic permittivities over 5, in transition metals' compounds, were typically 16% too high (12 crystals), and static ones from 20 to 40 were 16% off (20, mostly measured at room temperature)."}}, "run_times": {"this_property": ["r²SCAN DFPT Γ-point phonons, permittivity and Born charges with their ground state (6 atoms, 9×9×9 k-mesh, 11×11×11 k-mesh for the density and further k-points of its own for the field's response): 13 s on 16 vCPUs (AMD EPYC)."]}}